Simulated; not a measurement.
{"formula": "Rb3TlIn2O6", "space_group": "C2/m", "property": "phonon spectrum", "method": {"name": "harmonic phonons by finite displacements in r²SCAN", "program": "The DFT code for the forces and phonopy 4.13 for the interpolation, with our own scripts for the force constants and sums", "known_error": "In our tests of r²SCAN on insulators without moments, the highest optical frequency at Γ, without any longitudinal shift, was typically 1.3% from the measured one (91 crystals) and the entropy at 298 K 1.2% (62), with nine in ten within about 6 and 4%, but one soft polar mode was 30% too low."}, "notes": ["The force constants are from frozen waves at 6 distinct wavevectors, on a superlattice that is at least 11 Å across.", "The LO–TO splitting is from Born charges and ε∞ found by perturbation theory with r²SCAN.", "The optical frequencies at Γ are without the shift of the longitudinal modes.", "The sums over the modes are given whether or not the crystal survives to each temperature, and leave out anharmonicity and thermal expansion.", "An instability between the calculated wavevectors could be missed, as could a weak one to a uniform strain.", "The Debye temperature is that of a Debye spectrum with the same mean frequency, and can lie far from the usual one, which rests on the sound waves.", "The dispersion's lines are in the reciprocal axes of the conventional cell, and run from Γ up to the wave that doubles the primitive cell. A point with * is interpolated, which is least sure for the lowest branches, and can make a real mode imaginary. At ζ = 0 the longitudinal modes have their shift for that direction.", "Wavevectors q are in the reciprocal axes of the conventional cell. After ≡ comes the shortest equivalent one.", "The vibrations are calculated without spin–orbit coupling, which can shift them with such heavy atoms.", "The remaining notes are on the crystal's structure and ground state.", "The gap of an oxide of Zn, Cd, In or tetravalent Sn in r²SCAN is often half the real one."], "structure": {"cell": {"a": 5.872, "b": 10.173, "c": 6.693, "beta": 107}, "sites": [["Rb", "2a", 0, 0, 0], ["Rb", "4g", 0, 0.3351, 0], ["Tl", "2d", 0, 0.5, 0.5], ["In", "4h", 0, 0.1668, 0.5], ["O", "4i", 0.214, 0, 0.6774], ["O", "8j", 0.2322, 0.3272, 0.6783]], "relaxed_in": "r²SCAN", "starting_structure": "a calculated one from the Alexandria database"}, "values": {"has_imaginary_modes": false, "highest_frequency_cm-1": 484, "optical_frequencies_at_gamma_cm-1": [75, 76, 89, 90, 92, 115, 120, 124, 124, 134, 154, 156, 158, 184, 185, 279, 282, 283, 283, 297, 302, 309, 316, 332, 359, 362, 406, 413, 420, 423, 427, 452, 468], "highest_longitudinal_frequency_at_gamma_cm-1": 479, "frequencies_at_zone_boundary_cm-1": {"q = (0, 0, 1/2)": [48, 48, 61, 61, 83, 90, 91, 111, 115, 120, 124, 126, 134, 141, 157, 157, 184, 185, 276, 278, 287, 287, 297, 303, 308, 316, 333, 362, 405, 414, 420, 424, 426, 452, 470, 478], "q = (1, 0, 0) ≡ (0, 1, 0)": [64, 71, 76, 79, 86, 90, 96, 105, 105, 117, 119, 120, 128, 138, 151, 152, 163, 211, 257, 293, 299, 302, 312, 314, 323, 330, 333, 355, 396, 397, 408, 410, 425, 460, 477, 480], "q = (1/2, 1/2, 0)": [66, 73, 78, 79, 82, 96, 97, 103, 110, 115, 119, 120, 135, 137, 143, 153, 165, 207, 252, 291, 299, 300, 303, 312, 323, 324, 354, 358, 391, 392, 416, 416, 431, 453, 474, 475], "q = (1/2, 1/2, 1/2)": [69, 80, 81, 83, 87, 90, 94, 97, 106, 108, 115, 118, 131, 136, 150, 156, 167, 211, 257, 292, 297, 299, 304, 316, 318, 323, 334, 352, 383, 390, 419, 426, 432, 455, 472, 477], "q = (1, 0, 1/2) ≡ (0, 1, 1/2)": [75, 81, 83, 83, 90, 92, 93, 97, 99, 112, 117, 117, 136, 138, 143, 157, 168, 208, 253, 293, 293, 302, 303, 309, 310, 318, 353, 358, 381, 390, 426, 432, 434, 447, 470, 470]}, "dispersion_cm-1": {"(ζ, 0, 0)": {"ζ = 0": [0, 0, 0, 76, 76, 89, 90, 92, 115, 120, 124, 124, 134, 154, 156, 161, 184, 185, 279, 282, 283, 297, 303, 309, 316, 332, 355, 362, 406, 413, 420, 423, 427, 452, 468, 477], "ζ = 1/2*": [65, 67, 81, 84, 85, 88, 90, 102, 108, 114, 121, 122, 134, 140, 144, 151, 184, 194, 260, 267, 290, 298, 307, 318, 331, 345, 350, 362, 372, 390, 416, 423, 429, 454, 470, 482], "ζ = 1": [64, 71, 76, 79, 86, 90, 96, 105, 105, 117, 119, 120, 128, 138, 151, 152, 163, 211, 257, 293, 299, 302, 312, 314, 323, 330, 333, 355, 396, 397, 408, 410, 425, 460, 477, 480]}, "(0, ζ, 0)": {"ζ = 0": [0, 0, 0, 75, 77, 89, 90, 92, 115, 120, 124, 124, 134, 154, 158, 158, 184, 185, 279, 282, 283, 297, 303, 309, 316, 332, 359, 362, 406, 413, 420, 423, 427, 452, 468, 477], "ζ = 1/2*": [35, 44, 75, 82, 84, 89, 98, 99, 101, 101, 123, 131, 137, 139, 144, 151, 184, 199, 275, 289, 289, 293, 310, 311, 325, 333, 341, 369, 381, 403, 411, 422, 438, 452, 467, 483], "ζ = 1": [64, 71, 76, 79, 86, 90, 96, 105, 105, 117, 119, 120, 128, 138, 151, 152, 163, 211, 257, 293, 299, 302, 312, 314, 323, 330, 333, 355, 396, 397, 408, 410, 425, 460, 477, 480]}, "(0, 0, ζ)": {"ζ = 0": [0, 0, 0, 75, 76, 89, 90, 92, 115, 120, 124, 124, 134, 156, 158, 180, 184, 185, 279, 282, 283, 283, 297, 303, 309, 316, 333, 362, 406, 413, 420, 423, 427, 452, 468, 479], "ζ = 1/4*": [29, 29, 61, 71, 71, 91, 91, 92, 115, 120, 123, 124, 134, 157, 158, 167, 184, 185, 278, 278, 285, 286, 299, 299, 313, 313, 332, 362, 408, 409, 423, 424, 425, 452, 469, 479], "ζ = 1/2": [48, 48, 61, 61, 83, 90, 91, 111, 115, 120, 124, 126, 134, 141, 157, 157, 184, 185, 276, 278, 287, 287, 297, 303, 308, 316, 333, 362, 405, 414, 420, 424, 426, 452, 470, 478]}}, "density_of_states": {"bin_width_cm-1": 25, "percent_of_modes": [0, 1, 5, 16, 10, 11, 3, 4, 1, 0, 3, 7, 9, 6, 4, 4, 5, 5, 6, 2]}, "mean_frequency_cm-1": 239, "mean_frequency_by_element_cm-1": {"Rb": 105, "Tl": 110, "In": 160, "O": 354}, "debye_temperature_of_the_mean_frequency_K": 459, "widest_gap_cm-1": 41, "branch_groups": [{"branches": 18, "range_cm-1": [0, 211], "kinetic_energy_percent": {"Rb": 50, "In": 30, "Tl": 16}}, {"branches": 18, "range_cm-1": [252, 484], "kinetic_energy_percent": {"O": 95}}], "zero_point_energy_meV_per_atom": 44.5, "vibrational_free_energy_meV_per_atom": {"50 K": 44, "100 K": 41, "200 K": 26, "298 K": 1, "600 K": -114, "1000 K": -325}, "vibrational_entropy_J_per_K_mol_atoms": {"50 K": 2.9, "100 K": 9.0, "200 K": 19.8, "298 K": 28.0, "600 K": 44.2, "1000 K": 56.6}, "isochoric_heat_capacity_J_per_K_mol_atoms": {"50 K": 5.9, "100 K": 12.0, "200 K": 19.0, "298 K": 21.8, "600 K": 24.1, "1000 K": 24.6}, "isochoric_specific_heat_at_298_K_J_per_g_K": 0.333, "mean_on_site_force_constant_N_per_m": {"Rb": 61, "Tl": 191, "In": 215, "O": 125}, "rms_displacement_along_one_axis_at_298_K_Å": {"Rb": 0.101, "Tl": 0.074, "In": 0.071, "O": 0.085}, "rms_displacement_along_one_axis_at_0_K_Å": {"Rb": 0.045, "Tl": 0.03, "In": 0.034, "O": 0.058}, "rms_displacement_by_axis_at_298_K_Å": {"Rb": {"a": 0.101, "b": 0.101, "c": 0.102}, "Tl": {"a": 0.068, "b": 0.068, "c": 0.082}, "In": {"a": 0.067, "b": 0.067, "c": 0.078}, "O": {"a": 0.084, "b": 0.084, "c": 0.086}}}, "ground_state": {"method": "r²SCAN", "program": "dft", "energy_above_hull_meV_per_atom": 2, "magnetic_order": "none"}, "notes_on_the_results": {"notes": ["The zone's boundary is listed only where a wave doubles the cell. The softest mode there has 44% of its kinetic energy on Tl, 43% on In and 13% on O, and moves the atoms mostly along b."]}, "run_times": {"this_property": ["r²SCAN single point, 27 runs (12 atoms, 128 k-points): 25 to 50 s each on 4 vCPUs (Intel Xeon), summing to 16 min.", "r²SCAN single point, 72 runs (24 atoms, 64 k-points): 8 to 64 s each on 16 vCPUs, summing to 28 min.", "r²SCAN DFPT permittivity and Born charges with their ground state (12 atoms, 100 k-points, further k-points of its own for the field's response): 52 s on 16 vCPUs (Intel Xeon).", "phonopy, phonon spectrum and thermal properties from given force constants (12 atoms): 8 s on 4 vCPUs (AMD EPYC).", "phonopy, phonon density of states from given force constants (12 atoms): 5 s on 4 vCPUs (AMD EPYC).", "phonopy, phonon dispersion from given force constants (12 atoms): 2 s on 4 vCPUs (AMD EPYC).", "Together these used 8.9 vCPU-hours."]}}